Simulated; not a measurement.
{"series": "HfO2 with 2 N on anion sites and 1 anion vacancy, in a cell of 32 formula units, as a (001) film", "what_changes": "the strain", "about": "These values are gathered from the members' own records, and the series may have further members that aren't given here. A pair of members is compared in the methods that have both. The methods disagree on it if two put it in opposite orders, each by more than any stated margin, and it's otherwise too close to tell if one is within that margin. Signs are counted likewise. A percentage is null where the mean size is within the margin. Agreement between methods doesn't show that they're right.", "quantities": [{"quantity": "the monoclinic (P2₁/c) phase's energy over that of the polar phase in the film's named orientation, in meV per formula unit", "methods_and_checks": ["DFT, from structures that the learned potential PET-MAD proposed. Each semilocal functional has its own relaxations, and any other method is a single point on those of r²SCAN+rVV10. A film is a bulk cell, strained from its own composition's stress-free polar phase. This phase takes its lowest orientation on that plane in r²SCAN+rVV10, while the polar one that it's set against isn't turned. The other methods mostly keep that orientation, which needn't be their lowest. The nearest checks against measurements follow, for r²SCAN+rVV10. The tetragonal phase's energy over the monoclinic's at 0 K, against the heats of that change in hot HfO2 and ZrO2: 28% too high on 2 values (mark 30%); the change is 98% off. This missed our marks. Whether the dopants with which one lab found a high remanent polarisation (Y, La, Sr, Ba, Nd, Sm and Er) favour polar over monoclinic HfO2, at 6.25%, more than those with a low one (Al, Ga, In, Mg, Co and Ni): 42 of 42 pairs go the right way. This met our marks. The order within either group wasn't tested. Which way HfO2's phases move with more Y, Sr, Ba, Mg or Ce, against experiment: 5 of 6 go the right way. This met our marks. The wrong one is Mg's."], "members": [{"member": "-2%", "r²SCAN+rVV10": -40.6, "r²SCAN": -56.5, "PBEsol": -54.0, "LDA": -43.1, "HSE06": -60.9}, {"member": "0%", "r²SCAN+rVV10": -45.6, "r²SCAN": -60.3, "PBEsol": -59.6, "LDA": -50.0, "HSE06": -65.3}, {"member": "2%", "r²SCAN+rVV10": -86.6, "r²SCAN": -103.5, "PBEsol": -99.7, "LDA": -90.4, "HSE06": -102.9}], "agreement": {"margin": 2.0, "all methods": {"on_each_member's_sign": {"agree": 3, "disagree": 0}, "on_each_pair's_order": {"agree": 3, "disagree": 0}}, "r²SCAN against r²SCAN+rVV10": {"on_each_member's_sign": {"agree": 3, "disagree": 0}, "on_each_pair's_order": {"agree": 3, "disagree": 0}, "mean_difference": -15.8, "mean_absolute_difference_as_percent_of_the_mean_size": 27.5, "mean_absolute_difference_in_changes_between_members_as_percent_of_their_mean_size": 4.8}, "PBEsol against r²SCAN+rVV10": {"on_each_member's_sign": {"agree": 3, "disagree": 0}, "on_each_pair's_order": {"agree": 3, "disagree": 0}, "mean_difference": -13.5, "mean_absolute_difference_as_percent_of_the_mean_size": 23.4, "mean_absolute_difference_in_changes_between_members_as_percent_of_their_mean_size": 2.0}, "LDA against r²SCAN+rVV10": {"on_each_member's_sign": {"agree": 3, "disagree": 0}, "on_each_pair's_order": {"agree": 3, "disagree": 0}, "mean_difference": -3.57, "mean_absolute_difference_as_percent_of_the_mean_size": 6.2, "mean_absolute_difference_in_changes_between_members_as_percent_of_their_mean_size": 4.1}, "HSE06 against r²SCAN+rVV10": {"on_each_member's_sign": {"agree": 3, "disagree": 0}, "on_each_pair's_order": {"agree": 3, "disagree": 0}, "mean_difference": -18.8, "mean_absolute_difference_as_percent_of_the_mean_size": 32.6, "mean_absolute_difference_in_changes_between_members_as_percent_of_their_mean_size": 8.7}}}, {"quantity": "the tetragonal (P4₂/nmc) phase's energy over that of the polar phase in the film's named orientation, in meV per formula unit", "methods_and_checks": ["DFT, from structures that the learned potential PET-MAD proposed. Each semilocal functional has its own relaxations, and any other method is a single point on those of r²SCAN+rVV10. A film is a bulk cell, strained from its own composition's stress-free polar phase. This phase takes its lowest orientation on that plane in r²SCAN+rVV10, while the polar one that it's set against isn't turned. The other methods mostly keep that orientation, which needn't be their lowest. The nearest checks against measurements follow, for r²SCAN+rVV10. The tetragonal phase's energy over the monoclinic's at 0 K, against the heats of that change in hot HfO2 and ZrO2: 28% too high on 2 values (mark 30%); the change is 98% off. This missed our marks. Whether the dopants with which one lab found a high remanent polarisation (Y, La, Sr, Ba, Nd, Sm and Er) favour polar over monoclinic HfO2, at 6.25%, more than those with a low one (Al, Ga, In, Mg, Co and Ni): 42 of 42 pairs go the right way. This met our marks. The order within either group wasn't tested. Which way HfO2's phases move with more Y, Sr, Ba, Mg or Ce, against experiment: 5 of 6 go the right way. This met our marks. The wrong one is Mg's."], "members": [{"member": "-2%", "note": "Its own record lists a doubt. The cell that is listed as tetragonal is so only on average. It has distorted with the cell's own period, and only 54% of the Hf and Zr that could have eight bonds keep them. An undistorted tetragonal phase would lie higher.", "r²SCAN+rVV10": 47.8, "r²SCAN": 49.4, "PBEsol": 44.2, "LDA": 38.5, "HSE06": 38.9}, {"member": "0%", "note": "Its own record lists a doubt. The cell that is listed as tetragonal is so only on average. It has distorted with the cell's own period, and only 18% of the Hf and Zr that could have eight bonds keep them. An undistorted tetragonal phase would lie higher.", "r²SCAN+rVV10": 59.8, "r²SCAN": 59.8, "PBEsol": 56.3, "LDA": 54.7, "HSE06": 58.4}, {"member": "2%", "note": "Its own record lists a doubt. The cell that is listed as tetragonal is so only on average. It has distorted with the cell's own period, and only 7% of the Hf and Zr that could have eight bonds keep them. An undistorted tetragonal phase would lie higher. In r²SCAN, the tetragonal phase distorted past our own limits for counting it as that phase. In PBEsol, the tetragonal phase distorted past our own limits for counting it as that phase.", "r²SCAN+rVV10": 53.1, "LDA": 55.3, "HSE06": 50.1}], "agreement": {"margin": 2.0, "all methods": {"on_each_member's_sign": {"agree": 3, "disagree": 0}, "on_each_pair's_order": {"agree": 2, "disagree": 0, "too_close_to_tell": 1}}, "LDA against r²SCAN+rVV10": {"on_each_member's_sign": {"agree": 3, "disagree": 0}, "on_each_pair's_order": {"agree": 2, "disagree": 0, "too_close_to_tell": 1}, "mean_difference": -4.07, "mean_absolute_difference_as_percent_of_the_mean_size": 10.3, "mean_absolute_difference_in_changes_between_members_as_percent_of_their_mean_size": 95.8}, "HSE06 against r²SCAN+rVV10": {"on_each_member's_sign": {"agree": 3, "disagree": 0}, "on_each_pair's_order": {"agree": 3, "disagree": 0}, "mean_difference": -4.43, "mean_absolute_difference_as_percent_of_the_mean_size": 8.3, "mean_absolute_difference_in_changes_between_members_as_percent_of_their_mean_size": 62.5}, "r²SCAN against r²SCAN+rVV10": {"on_each_member's_sign": {"agree": 2, "disagree": 0}, "on_each_pair's_order": {"agree": 1, "disagree": 0}, "mean_difference": 0.8, "mean_absolute_difference_as_percent_of_the_mean_size": 1.5, "mean_absolute_difference_in_changes_between_members_as_percent_of_their_mean_size": 13.3}, "PBEsol against r²SCAN+rVV10": {"on_each_member's_sign": {"agree": 2, "disagree": 0}, "on_each_pair's_order": {"agree": 1, "disagree": 0}, "mean_difference": -3.55, "mean_absolute_difference_as_percent_of_the_mean_size": 6.6, "mean_absolute_difference_in_changes_between_members_as_percent_of_their_mean_size": 0.8}}}, {"quantity": "the best-oriented polar phase's energy over that of the polar phase in the film's named orientation, in meV per formula unit", "methods_and_checks": ["DFT, from structures that the learned potential PET-MAD proposed. Each semilocal functional has its own relaxations, and any other method is a single point on those of r²SCAN+rVV10. A film is a bulk cell, strained from its own composition's stress-free polar phase. This phase takes its lowest orientation on that plane in r²SCAN+rVV10, while the polar one that it's set against isn't turned. The other methods mostly keep that orientation, which needn't be their lowest. The nearest checks against measurements follow, for r²SCAN+rVV10. The tetragonal phase's energy over the monoclinic's at 0 K, against the heats of that change in hot HfO2 and ZrO2: 28% too high on 2 values (mark 30%); the change is 98% off. This missed our marks. Whether the dopants with which one lab found a high remanent polarisation (Y, La, Sr, Ba, Nd, Sm and Er) favour polar over monoclinic HfO2, at 6.25%, more than those with a low one (Al, Ga, In, Mg, Co and Ni): 42 of 42 pairs go the right way. This met our marks. The order within either group wasn't tested. Which way HfO2's phases move with more Y, Sr, Ba, Mg or Ce, against experiment: 5 of 6 go the right way. This met our marks. The wrong one is Mg's."], "members": [{"member": "-2%", "r²SCAN+rVV10": -27.4, "r²SCAN": -26.5, "PBEsol": -26.1, "LDA": -27.4, "HSE06": -36.3}, {"member": "0%", "r²SCAN+rVV10": 0.0, "r²SCAN": 0.0, "PBEsol": 0.0, "LDA": 0.0, "HSE06": 0.0}, {"member": "2%", "r²SCAN+rVV10": -17.1, "r²SCAN": -16.9, "PBEsol": -15.6, "LDA": -15.7, "HSE06": -13.0}], "agreement": {"margin": 2.0, "all methods": {"on_each_member's_sign": {"agree": 2, "disagree": 0, "too_close_to_tell": 1}, "on_each_pair's_order": {"agree": 3, "disagree": 0}}, "r²SCAN against r²SCAN+rVV10": {"on_each_member's_sign": {"agree": 2, "disagree": 0, "too_close_to_tell": 1}, "on_each_pair's_order": {"agree": 3, "disagree": 0}, "mean_difference": 0.367, "mean_absolute_difference_as_percent_of_the_mean_size": 2.5, "mean_absolute_difference_in_changes_between_members_as_percent_of_their_mean_size": 3.3}, "PBEsol against r²SCAN+rVV10": {"on_each_member's_sign": {"agree": 2, "disagree": 0, "too_close_to_tell": 1}, "on_each_pair's_order": {"agree": 3, "disagree": 0}, "mean_difference": 0.933, "mean_absolute_difference_as_percent_of_the_mean_size": 6.3, "mean_absolute_difference_in_changes_between_members_as_percent_of_their_mean_size": 5.5}, "LDA against r²SCAN+rVV10": {"on_each_member's_sign": {"agree": 2, "disagree": 0, "too_close_to_tell": 1}, "on_each_pair's_order": {"agree": 3, "disagree": 0}, "mean_difference": 0.467, "mean_absolute_difference_as_percent_of_the_mean_size": 3.1, "mean_absolute_difference_in_changes_between_members_as_percent_of_their_mean_size": 5.1}, "HSE06 against r²SCAN+rVV10": {"on_each_member's_sign": {"agree": 2, "disagree": 0, "too_close_to_tell": 1}, "on_each_pair's_order": {"agree": 3, "disagree": 0}, "mean_difference": -1.6, "mean_absolute_difference_as_percent_of_the_mean_size": 29.2, "mean_absolute_difference_in_changes_between_members_as_percent_of_their_mean_size": 47.4}}}, {"quantity": "the polar phase's gap, in eV", "methods_and_checks": ["DFT, from structures that the learned potential PET-MAD proposed. Each semilocal functional has its own relaxations, and any other method is a single point on those of r²SCAN+rVV10. A film is a bulk cell, strained from its own composition's stress-free polar phase. The gap counts a defect's level. The nearest checks against measurements follow. The HSE06 gap, against a film of Hf0.5Zr0.5O2: 6% too high on 1 value (mark 10%). This met our marks."], "members": [{"member": "-2%", "r²SCAN+rVV10": 3.86, "r²SCAN": 3.94, "PBEsol": 3.43, "LDA": 3.4, "HSE06": 4.86}, {"member": "0%", "r²SCAN+rVV10": 3.82, "r²SCAN": 3.88, "PBEsol": 3.42, "LDA": 3.39, "HSE06": 4.8}, {"member": "2%", "r²SCAN+rVV10": 3.61, "r²SCAN": 3.69, "PBEsol": 3.23, "LDA": 3.19, "HSE06": 4.59}], "agreement": {"margin": 0.03, "all methods": {"on_each_member's_sign": {"agree": 3, "disagree": 0}, "on_each_pair's_order": {"agree": 2, "disagree": 0, "too_close_to_tell": 1}}, "r²SCAN against r²SCAN+rVV10": {"on_each_member's_sign": {"agree": 3, "disagree": 0}, "on_each_pair's_order": {"agree": 3, "disagree": 0}, "mean_difference": 0.0733, "mean_absolute_difference_as_percent_of_the_mean_size": 1.9, "mean_absolute_difference_in_changes_between_members_as_percent_of_their_mean_size": 8.0}, "PBEsol against r²SCAN+rVV10": {"on_each_member's_sign": {"agree": 3, "disagree": 0}, "on_each_pair's_order": {"agree": 2, "disagree": 0, "too_close_to_tell": 1}, "mean_difference": -0.403, "mean_absolute_difference_as_percent_of_the_mean_size": 10.7, "mean_absolute_difference_in_changes_between_members_as_percent_of_their_mean_size": 20.0}, "LDA against r²SCAN+rVV10": {"on_each_member's_sign": {"agree": 3, "disagree": 0}, "on_each_pair's_order": {"agree": 2, "disagree": 0, "too_close_to_tell": 1}, "mean_difference": -0.437, "mean_absolute_difference_as_percent_of_the_mean_size": 11.6, "mean_absolute_difference_in_changes_between_members_as_percent_of_their_mean_size": 16.0}, "HSE06 against r²SCAN+rVV10": {"on_each_member's_sign": {"agree": 3, "disagree": 0}, "on_each_pair's_order": {"agree": 3, "disagree": 0}, "mean_difference": 0.987, "mean_absolute_difference_as_percent_of_the_mean_size": 26.2, "mean_absolute_difference_in_changes_between_members_as_percent_of_their_mean_size": 8.0}}}, {"quantity": "the barrier to uniform reversal by the tetragonal structure, in meV per formula unit", "methods_and_checks": ["DFT, from structures that the learned potential PET-MAD proposed. Each semilocal functional has its own relaxations, and any other method is a single point on those of r²SCAN+rVV10. A film is a bulk cell, strained from its own composition's stress-free polar phase. A barrier is its top over the starting state, so it leaves out the larger climb from any lower structure on the way. Barriers have no measured values. The nearest checks against measurements follow, for r²SCAN+rVV10. The steepest slope of a uniform reversal's energy against its polarisation, on the route where it's least, against the coercive fields along c of (111) HfO2 films with Ce, Y or Zr: 7.7 times as large on 5 values (mark 50%). This missed our marks. Films switch by nuclei and moving walls."], "members": [{"member": "-2%", "note": "Its own record lists a doubt. In r²SCAN the band by the tetragonal structure settled on another way than in r²SCAN+rVV10, so its top (107.1 meV per formula unit) isn't counted as this route's barrier.", "r²SCAN+rVV10": 72.3, "PBEsol": 66.8, "LDA": 62.0, "HSE06": 65.5}, {"member": "0%", "r²SCAN+rVV10": 74.6, "r²SCAN": 75.6, "PBEsol": 71.0, "LDA": 68.5, "HSE06": 71.3}, {"member": "2%", "note": "No value, for a reason that its own record gives."}], "agreement": {"margin": 2.0, "all methods": {"on_each_member's_sign": {"agree": 2, "disagree": 0}, "on_each_pair's_order": {"agree": 1, "disagree": 0}}, "PBEsol against r²SCAN+rVV10": {"on_each_member's_sign": {"agree": 2, "disagree": 0}, "on_each_pair's_order": {"agree": 1, "disagree": 0}, "mean_difference": -4.55, "mean_absolute_difference_as_percent_of_the_mean_size": 6.2, "mean_absolute_difference_in_changes_between_members_as_percent_of_their_mean_size": 82.6}, "LDA against r²SCAN+rVV10": {"on_each_member's_sign": {"agree": 2, "disagree": 0}, "on_each_pair's_order": {"agree": 1, "disagree": 0}, "mean_difference": -8.2, "mean_absolute_difference_as_percent_of_the_mean_size": 11.2, "mean_absolute_difference_in_changes_between_members_as_percent_of_their_mean_size": 182.6}, "HSE06 against r²SCAN+rVV10": {"on_each_member's_sign": {"agree": 2, "disagree": 0}, "on_each_pair's_order": {"agree": 1, "disagree": 0}, "mean_difference": -5.05, "mean_absolute_difference_as_percent_of_the_mean_size": 6.9, "mean_absolute_difference_in_changes_between_members_as_percent_of_their_mean_size": 152.2}}}, {"quantity": "the barrier to uniform reversal across the cation planes, in meV per formula unit", "methods_and_checks": ["DFT, from structures that the learned potential PET-MAD proposed. Each semilocal functional has its own relaxations, and any other method is a single point on those of r²SCAN+rVV10. A film is a bulk cell, strained from its own composition's stress-free polar phase. A barrier is its top over the starting state, so it leaves out the larger climb from any lower structure on the way. Barriers have no measured values. The nearest checks against measurements follow, for r²SCAN+rVV10. The steepest slope of a uniform reversal's energy against its polarisation, on the route where it's least, against the coercive fields along c of (111) HfO2 films with Ce, Y or Zr: 7.7 times as large on 5 values (mark 50%). This missed our marks. Films switch by nuclei and moving walls."], "members": [{"member": "-2%", "r²SCAN+rVV10": 158.5, "r²SCAN": 166.8, "PBEsol": 154.9, "LDA": 156.9, "HSE06": 174.9}, {"member": "0%", "r²SCAN+rVV10": 184.3, "r²SCAN": 195.1, "PBEsol": 181.9, "LDA": 180.5, "HSE06": 209.5}, {"member": "2%", "r²SCAN+rVV10": 187.4, "r²SCAN": 202.1, "PBEsol": 184.3, "LDA": 178.2, "HSE06": 217.7}], "agreement": {"margin": 2.0, "all methods": {"on_each_member's_sign": {"agree": 3, "disagree": 0}, "on_each_pair's_order": {"agree": 2, "disagree": 1}}, "r²SCAN against r²SCAN+rVV10": {"on_each_member's_sign": {"agree": 3, "disagree": 0}, "on_each_pair's_order": {"agree": 3, "disagree": 0}, "mean_difference": 11.3, "mean_absolute_difference_as_percent_of_the_mean_size": 6.4, "mean_absolute_difference_in_changes_between_members_as_percent_of_their_mean_size": 22.1}, "PBEsol against r²SCAN+rVV10": {"on_each_member's_sign": {"agree": 3, "disagree": 0}, "on_each_pair's_order": {"agree": 3, "disagree": 0}, "mean_difference": -3.03, "mean_absolute_difference_as_percent_of_the_mean_size": 1.7, "mean_absolute_difference_in_changes_between_members_as_percent_of_their_mean_size": 4.2}, "LDA against r²SCAN+rVV10": {"on_each_member's_sign": {"agree": 3, "disagree": 0}, "on_each_pair's_order": {"agree": 2, "disagree": 1}, "mean_difference": -4.87, "mean_absolute_difference_as_percent_of_the_mean_size": 2.8, "mean_absolute_difference_in_changes_between_members_as_percent_of_their_mean_size": 26.3}, "HSE06 against r²SCAN+rVV10": {"on_each_member's_sign": {"agree": 3, "disagree": 0}, "on_each_pair's_order": {"agree": 3, "disagree": 0}, "mean_difference": 24.0, "mean_absolute_difference_as_percent_of_the_mean_size": 13.6, "mean_absolute_difference_in_changes_between_members_as_percent_of_their_mean_size": 48.1}}}, {"quantity": "the barrier on the lowest free path found, in meV per formula unit", "methods_and_checks": ["DFT, from structures that the learned potential PET-MAD proposed. Each semilocal functional has its own relaxations, and any other method is a single point on those of r²SCAN+rVV10. A film is a bulk cell, strained from its own composition's stress-free polar phase. A barrier is its top over the starting state, so it leaves out the larger climb from any lower structure on the way. On a free path the rows of atoms needn't reverse in step, so its barrier depends on the cell's size. The main method is r²SCAN+rVV10. The other methods have only the saddle that is highest in the main one. Barriers have no measured values. The nearest checks against measurements follow, for r²SCAN+rVV10. The steepest slope of a uniform reversal's energy against its polarisation, on the route where it's least, against the coercive fields along c of (111) HfO2 films with Ce, Y or Zr: 7.7 times as large on 5 values (mark 50%). This missed our marks. Films switch by nuclei and moving walls."], "members": [{"member": "-2%", "note": "Its own record lists a doubt. In PET-MAD the free path passes through a structure 58 meV per formula unit below both polar states. The barrier that is given counts from the start, and the climb out of that structure is larger.", "r²SCAN+rVV10": 42.6, "r²SCAN": 42.5, "PBEsol": 39.8, "LDA": 41.9, "HSE06": 43.5}, {"member": "0%", "note": "Its own record lists a doubt. In PET-MAD the free path passes through a structure 60 meV per formula unit below both polar states. The barrier that is given counts from the start, and the climb out of that structure is larger.", "r²SCAN+rVV10": 43.5, "r²SCAN": 42.9, "PBEsol": 40.0, "LDA": 41.8, "HSE06": 43.2}, {"member": "2%", "note": "Its rows are in step at its top. Its own record lists a doubt. In PET-MAD the free path passes through a structure 78 meV per formula unit below both polar states. The barrier that is given counts from the start, and the climb out of that structure is larger.", "r²SCAN+rVV10": 28.5, "r²SCAN": 23.4, "PBEsol": 28.0, "LDA": 35.5, "HSE06": 26.3}], "agreement": {"margin": 2.0, "all methods": {"on_each_member's_sign": {"agree": 3, "disagree": 0}, "on_each_pair's_order": {"agree": 2, "disagree": 0, "too_close_to_tell": 1}}, "r²SCAN against r²SCAN+rVV10": {"on_each_member's_sign": {"agree": 3, "disagree": 0}, "on_each_pair's_order": {"agree": 2, "disagree": 0, "too_close_to_tell": 1}, "mean_difference": -1.93, "mean_absolute_difference_as_percent_of_the_mean_size": 5.1, "mean_absolute_difference_in_changes_between_members_as_percent_of_their_mean_size": 33.3}, "PBEsol against r²SCAN+rVV10": {"on_each_member's_sign": {"agree": 3, "disagree": 0}, "on_each_pair's_order": {"agree": 2, "disagree": 0, "too_close_to_tell": 1}, "mean_difference": -2.27, "mean_absolute_difference_as_percent_of_the_mean_size": 5.9, "mean_absolute_difference_in_changes_between_members_as_percent_of_their_mean_size": 20.0}, "LDA against r²SCAN+rVV10": {"on_each_member's_sign": {"agree": 3, "disagree": 0}, "on_each_pair's_order": {"agree": 2, "disagree": 0, "too_close_to_tell": 1}, "mean_difference": 1.53, "mean_absolute_difference_as_percent_of_the_mean_size": 8.2, "mean_absolute_difference_in_changes_between_members_as_percent_of_their_mean_size": 58.0}, "HSE06 against r²SCAN+rVV10": {"on_each_member's_sign": {"agree": 3, "disagree": 0}, "on_each_pair's_order": {"agree": 2, "disagree": 0, "too_close_to_tell": 1}, "mean_difference": -0.533, "mean_absolute_difference_as_percent_of_the_mean_size": 3.0, "mean_absolute_difference_in_changes_between_members_as_percent_of_their_mean_size": 20.7}}}, {"quantity": "the polarisation that reverses by the tetragonal structure, in μC/cm²", "methods_and_checks": ["DFT, from structures that the learned potential PET-MAD proposed. Each semilocal functional has its own relaxations, and any other method is a single point on those of r²SCAN+rVV10. A film is a bulk cell, strained from its own composition's stress-free polar phase. The nearest checks against measurements follow, for r²SCAN+rVV10. The polarisation by the tetragonal route, against spontaneous ones inferred from Y-doped HfO2 films: 12% off on 3 values (mark 20%). This met our marks. That polarisation, against √3 times the remanent one of (111) HfO2 films with Ce, Y or Zr: 2.1 times as large on 5 values (mark 20%); the changes are 46% off; 2 of 2 go the right way. This missed our marks. A remanent value counts only the part of a film that is polar and switches."], "members": [{"member": "-2%", "r²SCAN+rVV10": 55.7, "r²SCAN": 54.6, "PBEsol": 56.1, "LDA": 57.6}, {"member": "0%", "r²SCAN+rVV10": 50.0, "r²SCAN": 48.5, "PBEsol": 50.5, "LDA": 52.6}, {"member": "2%", "r²SCAN+rVV10": 43.2, "r²SCAN": 40.8, "PBEsol": 43.8, "LDA": 47.0}], "agreement": {"margin": 0.3, "all methods": {"on_each_member's_sign": {"agree": 3, "disagree": 0}, "on_each_pair's_order": {"agree": 3, "disagree": 0}}, "r²SCAN against r²SCAN+rVV10": {"on_each_member's_sign": {"agree": 3, "disagree": 0}, "on_each_pair's_order": {"agree": 3, "disagree": 0}, "mean_difference": -1.67, "mean_absolute_difference_as_percent_of_the_mean_size": 3.4, "mean_absolute_difference_in_changes_between_members_as_percent_of_their_mean_size": 10.4}, "PBEsol against r²SCAN+rVV10": {"on_each_member's_sign": {"agree": 3, "disagree": 0}, "on_each_pair's_order": {"agree": 3, "disagree": 0}, "mean_difference": 0.5, "mean_absolute_difference_as_percent_of_the_mean_size": 1.0, "mean_absolute_difference_in_changes_between_members_as_percent_of_their_mean_size": 1.6}, "LDA against r²SCAN+rVV10": {"on_each_member's_sign": {"agree": 3, "disagree": 0}, "on_each_pair's_order": {"agree": 3, "disagree": 0}, "mean_difference": 2.77, "mean_absolute_difference_as_percent_of_the_mean_size": 5.6, "mean_absolute_difference_in_changes_between_members_as_percent_of_their_mean_size": 15.2}}}, {"quantity": "the polarisation that reverses across the cation planes, in μC/cm²", "methods_and_checks": ["DFT, from structures that the learned potential PET-MAD proposed. Each semilocal functional has its own relaxations, and any other method is a single point on those of r²SCAN+rVV10. A film is a bulk cell, strained from its own composition's stress-free polar phase. The nearest checks against measurements follow, for r²SCAN+rVV10. The polarisation by the tetragonal route, against spontaneous ones inferred from Y-doped HfO2 films: 12% off on 3 values (mark 20%). This met our marks. That polarisation, against √3 times the remanent one of (111) HfO2 films with Ce, Y or Zr: 2.1 times as large on 5 values (mark 20%); the changes are 46% off; 2 of 2 go the right way. This missed our marks. A remanent value counts only the part of a film that is polar and switches."], "members": [{"member": "-2%", "r²SCAN+rVV10": 66.7, "r²SCAN": 67.3, "PBEsol": 66.4, "LDA": 67.0}, {"member": "0%", "r²SCAN+rVV10": 67.6, "r²SCAN": 68.5, "PBEsol": 67.2, "LDA": 67.1}, {"member": "2%", "r²SCAN+rVV10": 70.0, "r²SCAN": 71.6, "PBEsol": 69.4, "LDA": 68.1}], "agreement": {"margin": 0.3, "all methods": {"on_each_member's_sign": {"agree": 3, "disagree": 0}, "on_each_pair's_order": {"agree": 2, "disagree": 0, "too_close_to_tell": 1}}, "r²SCAN against r²SCAN+rVV10": {"on_each_member's_sign": {"agree": 3, "disagree": 0}, "on_each_pair's_order": {"agree": 3, "disagree": 0}, "mean_difference": 1.03, "mean_absolute_difference_as_percent_of_the_mean_size": 1.5, "mean_absolute_difference_in_changes_between_members_as_percent_of_their_mean_size": 30.3}, "PBEsol against r²SCAN+rVV10": {"on_each_member's_sign": {"agree": 3, "disagree": 0}, "on_each_pair's_order": {"agree": 3, "disagree": 0}, "mean_difference": -0.433, "mean_absolute_difference_as_percent_of_the_mean_size": 0.6, "mean_absolute_difference_in_changes_between_members_as_percent_of_their_mean_size": 9.1}, "LDA against r²SCAN+rVV10": {"on_each_member's_sign": {"agree": 3, "disagree": 0}, "on_each_pair's_order": {"agree": 2, "disagree": 0, "too_close_to_tell": 1}, "mean_difference": -0.7, "mean_absolute_difference_as_percent_of_the_mean_size": 1.3, "mean_absolute_difference_in_changes_between_members_as_percent_of_their_mean_size": 66.7}}}]}